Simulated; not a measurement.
{"formula": "KPb2Cl5", "space_group": "P2_1/c", "property": "a calculation that gave no result", "of": "the electronic and static permittivities, Born charges and optical vibrations at Γ", "method": {"name": "the dielectric response, starting from the crystal as relaxed in r²SCANh", "program": "our DFT code", "in_general": "Perturbation theory gives the electronic permittivity and Born charges, without dispersion corrections. Where it can't take the ground state's functional, the crystal is relaxed in another. Harmonic vibrations give the ions' part. Against measurements, r²SCAN's electronic permittivity was typically 5% off (HSE06's 2%), at worst 31% high or 66% low, and the top frequency 3%. Across 120 crystals, r²SCAN's static permittivity was typically 4% off below 20, and 21% above. Our DFT code gives the electrons' response and force constants. A repeat uses VASP. Our own scripts take slopes where VASP gives only forces or Berry phases, impose symmetry and sum rules, find the modes, and apply Gonze and Lee's formulas."}, "notes": ["Its times may leave out other runs that it had begun."], "structure": {"cell": {"a": 8.856, "b": 7.984, "c": 12.557, "beta": 90.04}, "sites": [["K", "4e", 0.0098, 0.0476, 0.3291], ["Pb", "4e", 0.2446, 0.5667, 0.4943], ["Pb", "4e", 0.5104, 0.0014, 0.325], ["Cl", "4e", 0.0407, 0.1761, 0.0833], ["Cl", "4e", 0.2651, 0.6895, 0.72], ["Cl", "4e", 0.2677, 0.1527, 0.8118], ["Cl", "4e", 0.2775, 0.5409, 0.9983], ["Cl", "4e", 0.4578, 0.1645, 0.0999]], "relaxed_in": "r²SCANh", "starting_structure": "a measured one from the Crystallography Open Database"}, "notes_on_the_results": {"notes": ["It was stopped before it finished."]}, "run_times": {"this_calculation": ["Our DFT code, r²SCANh DFPT Γ-point phonons with their ground state, unfinished (32 atoms, 8 k-points): 7.1 h on 16 vCPUs (AMD EPYC)."]}}